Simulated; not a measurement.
{"formula": "K3LiPb3O8", "space_group": "R-3m", "property": "refractive index and optical absorption", "method": {"name": "r²SCAN by independent particles, moved to HSE06's gap, without excitons, local fields, phonons or spin–orbit coupling", "program": "dft", "known_error": "In our tests on 54 crystals with direct gaps over 1.2 eV, it missed the refractive index measured below the gap by 3% on average, while Abbe numbers were about a quarter too high, and absorption near the edge was often only half the measured."}, "notes": ["If p, d or f levels of Pb form a band edge, spin–orbit coupling mixes them, which can brighten a weak or forbidden transition, though not one that parity forbids.", "The onsets share the error of HSE06's gap. In our tests on 150 semiconductors to which it gave 1 to 4 eV, HSE06 missed the measured gap by 0.3 eV on average, and was up to about 1 eV too narrow in ionic ones.", "The remaining notes are on the crystal's structure and ground state.", "The gap in r²SCAN is typically 20 to 30% too narrow, by our tests."], "values": {"refractive_index_at_long_wavelengths": 1.98, "electronic_permittivity": 3.93, "refractive_index_at_589_nm": 2.07, "refractive_index_at_589_nm_by_polarisation": {"across c": 2.12, "along c": 1.97}, "birefringence_at_long_wavelengths": 0.129, "birefringence_at_589_nm": 0.151, "abbe_number": null, "onset_of_direct_absorption_at_1_per_μm_eV": 2.97, "onset_above_band_gap_eV": 0.62, "onset_of_direct_absorption_at_10_per_μm_eV": 3.55, "direct_absorption_at_589_nm_per_μm": 0, "efficiency_of_an_ideal_solar_cell_0.5_μm_thick_by_direct_absorption_percent": 4.9}, "structure": {"cell": {"a": 6.62, "c": 18.562}, "sites": [["K", "9d", 0.5, 0, 0.5], ["Li", "3a", 0, 0, 0], ["Pb", "9e", 0.5, 0, 0], ["O", "6c", 0, 0, 0.266], ["O", "18h", 0.1617, 0.8383, 0.6076]], "relaxed_in": "r²SCAN", "starting_structure": "a calculated one from the Alexandria database"}, "ground_state": {"method": "r²SCAN", "program": "dft", "energy_above_hull_meV_per_atom": 27, "magnetic_order": "none"}, "notes_on_the_results": {"notes": ["Every transition is moved up by 0.87 eV, which makes the least direct gap 2.45 eV, as in HSE06. The band gap in HSE06 is 2.35 eV, and without phonons nothing is absorbed between the two.", "The transition across r²SCAN's least direct gap, at Γ, is forbidden or nearly so: its Kane energy 2|p|²/m is under 0.01 eV. The first transition at that point whose mean Kane energy is 1 eV or more lies 0.53 eV higher.", "Direct absorption that is under 1 per μm, but can still matter in a thick piece, begins at the least direct gap of 2.45 eV.", "The polarisations' onsets lie close together: their spread, from where one reaches 1 per μm to where all do, is 0.02 eV.", "Up to 9 eV, the mean ε₂, smoothed by 0.1 eV, has peaks of 3.1 at 5.1 eV, 5.2 at 6.9 eV and 5.8 at 8.3 eV.", "The mean index rises by 0.0886 from 656 to 486 nm, for an Abbe number of 12.1, which doesn't count, since the crystal absorbs at or near those wavelengths.", "Sunlight (AM1.5G) offers 8.2 mA/cm² above the band gap of 2.35 eV, of which a film 500 nm thick on a mirror, with no reflection at its front, absorbs 2.6 by direct transitions. With only the radiative loss of a perfect absorber with that gap, a film's efficiency would be 4.9%."]}, "run_times": {"this_property": ["HSE06 single point with band energies (15 atoms, 50 k-points, bands at 3 k-points): 30 s on 16 vCPUs (Intel Xeon).", "r²SCAN single point with independent-particle optics (15 atoms, 108 k-points, 109 bands, k·p interpolation between the k-points): 81 s on 4 vCPUs (Intel Xeon).", "r²SCAN single point with independent-particle optics (15 atoms, 108 k-points, 1 k-point for the optics, 23 empty bands): 23 s on 4 vCPUs (Intel Xeon).", "Together these used 15 vCPU-minutes."]}}